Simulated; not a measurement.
{"material": "amorphous SiO₂/largely crystalline HfO₂ with an oxide layer of 75% Sr and 25% Pr", "family": "dipole layers between amorphous silica and largely crystalline hafnia", "design": {"dopant": "Sr", "codopant": "Pr", "share": 25}, "added_cations_1e14_per_cm2": {"Pr": 1.81, "Sr": 5.44}, "method": "Learned potentials made this structure. NEP89 quenched the two films, and PET-MAD relaxed them, and then, with every mass set to 25 u, melted the middle of the stack at 5000 K, held it at 3200 K for 4.5 ps, cooled it to 1400 K in 9 ps and then to 100 K, and relaxed it. r²SCAN in our DFT code at 500 eV (PAW, Γ point, dipole correction) then relaxed it for up to 12 steps, towards 0.12 eV/Å. Atoms tagged 0 stayed where the potentials put them, and those tagged 2 moved as one body. The undoped stacks' and crystalline oxides' values were calculated beforehand in our DFT code, with the same PAW files. A threshold shift is the vacuum step of a blank, which is the same stack with a layer of HfO₂, less this stack's. The learned potential is poor for open 4f shells, so it melted La in place of Pr, and only the DFT relaxation tells the two apart. There Pr is trivalent, with its 4f electrons held in the core, so their levels are left out of the gap.", "check_against_measurements": "This method missed its check: for six elements, differences between mean shifts were 0.32 V off, where 0.25 was allowed and predicting no change gives 0.44. That supports a large change's direction, and not its size. The other quantities are unchecked. No measured shift was compared for Pr. Measured with Sr alone, in other stacks: the most negative of five caps of unknown dose (Kirsch et al., Applied Physics Letters, 2008), whose shifts were 0.25 to 0.6 V in size (Sivasubramani et al., VLSI Symposium 2007).", "limits": "There is no silicon channel, gate metal or fixed charge, and the layer was put at the interface by hand. The potentials have no explicit long-range electrostatics. PET-MAD's energies favour large dipoles more than r²SCAN's do, so it probably exaggerates differences between layers. The slab's free faces can set its gap. The melt's height is fixed by an assumed volume for each oxide, which the added thickness mostly repeats.", "note": "This is one small glass. Its step scatters from glass to glass by 0.6 to 1.2 V, depending on the layer, so only the mean of many is a prediction. A state's shares are as our DFT code divides it among the atoms, and another division would give other shares.", "caution": "Some of these results are doubtful; see the notes after them.", "zero_of_the_shifts": "The blank only adds HfO₂ to HfO₂, which should shift nothing, yet its vacuum step lies 0.26 ± 0.05 V from that of the stack with no layer, for an unknown cause. So the zero of these shifts is unsure by about that much, and those from the blank were mostly more negative than the measured ones.", "threshold_shift_of_all_cells_V": {"mean": -0.888, "standard_error": 0.077, "cells": 127, "mean_from_the_stack_with_no_layer": -0.621}, "r2SCAN": {"vacuum_step_hafnia_less_silica_eV": -0.57, "slab_gap_eV": 3.75, "highest_filled_state_shares": {"O": 0.95, "Si": 0.0, "Hf": 0.05, "Sr": 0.0, "Pr": 0.0}, "lowest_empty_state_shares": {"O": 0.6, "Si": 0.04, "Hf": 0.16, "Sr": 0.12, "Pr": 0.08}, "threshold_shift_V": -1.075, "largest_force_left_eV_per_angstrom": 0.059, "dopants": {"Pr": {"effective_coordination_number": 5.5, "oxygen_bond_angstrom": 2.423, "share_of_its_oxygens_on_Si": 0.25, "share_of_its_oxygens_on_Hf": 0.75}, "Sr": {"effective_coordination_number": 5.34, "oxygen_bond_angstrom": 2.547, "share_of_its_oxygens_on_Si": 0.52, "share_of_its_oxygens_on_Hf": 0.48}}, "Si_O_Si_bridges": 43, "oxygens_on_one_Si": 10, "O_O_bonds": 0}, "structure_from_the_learned_potentials": {"cell_angstrom": [10.5, 10.5, 29.0], "elements": "O O O O O O Si Si Si O O O Si O Si Si Si Si O O O O O Si O O O Si O O Si O O O Si O O O Si O O Si O O O O O Si Si O Si O O O O O Si O O Si O Si O Si Si Si O O Si O O O O Hf Hf O Hf Hf O O Hf O O O Hf O O O O O O O Hf O Hf O O O O O Hf Hf O O O Hf Hf Hf O Hf O Hf O O O Hf O Hf O O O O O Hf O O O O O Hf O O Hf O Hf O O O Hf O O Hf Hf O O Sr O O O Sr O Sr O Sr O O Pr Sr O Sr Pr", "tags": "11001100000011010001100001110101101101101100000100001011100001010101011112222112122221212122212121222122211211112112121221211112221211111111221211111111111111111", "positions_angstrom": [[2.416, 9.428, 14.864], [3.479, 4.424, 17.97], [2.245, 6.961, 5.874], [9.739, 0.756, 5.087], [0.535, 1.229, 11.007], [7.355, 9.796, 9.854], [4.377, 3.445, 6.655], [8.325, 4.834, 6.436], [2.793, 5.748, 6.802], [3.972, 4.904, 6.023], [1.731, 2.239, 8.725], [9.006, 8.667, 5.415], [3.77, 9.664, 10.864], [2.658, 0.243, 10.26], [6.05, 4.673, 8.663], [7.736, 0.055, 11.263], [5.438, 9.182, 6.491], [8.047, 7.608, 6.212], [8.058, 1.578, 6.858], [0.746, 4.744, 12.012], [3.769, 8.11, 10.264], [2.16, 9.079, 7.624], [0.265, 2.458, 6.664], [9.608, 6.411, 8.446], [4.755, 3.789, 8.215], [6.921, 3.893, 9.766], [2.701, 5.188, 15.374], [0.264, 10.143, 11.204], [3.973, 8.956, 5.816], [8.93, 5.408, 13.228], [6.451, 1.424, 6.736], [6.889, 10.449, 12.623], [3.166, 4.658, 12.898], [10.213, 9.863, 7.294], [9.782, 4.142, 12.647], [9.076, 3.627, 11.289], [1.187, 9.284, 5.217], [5.394, 5.972, 9.488], [2.292, 4.482, 11.553], [9.506, 5.06, 7.548], [9.378, 6.177, 9.978], [3.145, 5.901, 13.994], [5.422, 9.258, 8.135], [1.712, 4.614, 7.274], [3.032, 2.526, 6.541], [6.487, 8.022, 6.085], [5.645, 2.652, 6.024], [3.868, 6.576, 9.626], [9.346, 2.083, 5.998], [3.34, 6.514, 8.115], [2.411, 8.58, 6.089], [6.914, 4.845, 7.282], [3.82, 9.738, 12.444], [8.411, 7.38, 7.821], [0.457, 9.332, 9.815], [7.74, 1.573, 10.727], [1.904, 1.684, 10.221], [0.404, 7.352, 8.218], [8.251, 6.157, 5.499], [1.647, 2.975, 7.296], [6.047, 0.08, 5.932], [1.44, 8.622, 13.861], [5.942, 1.275, 8.269], [7.562, 3.152, 11.042], [10.173, 9.781, 5.673], [6.014, 10.378, 9.12], [8.738, 3.546, 5.514], [5.054, 0.059, 10.392], [0.667, 8.96, 8.238], [2.857, 5.592, 10.504], [2.047, 7.116, 13.571], [2.571, 2.906, 11.107], [4.624, 6.532, 13.876], [2.041, 4.501, 22.38], [9.038, 4.495, 22.387], [0.29, 0.36, 22.089], [0.295, 7.085, 23.482], [7.316, 8.978, 19.588], [5.48, 9.542, 20.204], [7.293, 5.61, 22.102], [2.406, 0.05, 16.527], [7.293, 0.361, 22.096], [5.544, 5.941, 23.913], [0.274, 3.082, 21.898], [3.791, 1.832, 23.482], [9.12, 9.561, 20.267], [2.04, 0.692, 23.899], [5.435, 3.221, 14.715], [5.538, 3.129, 23.866], [7.746, 7.076, 19.206], [2.05, 8.385, 23.845], [3.809, 8.334, 21.893], [0.286, 1.833, 23.481], [10.466, 8.362, 14.55], [3.8, 7.087, 23.481], [2.954, 2.008, 16.148], [9.045, 8.382, 23.859], [5.604, 2.205, 17.504], [2.046, 5.945, 23.905], [2.033, 3.131, 23.848], [5.545, 9.746, 22.377], [0.348, 8.847, 19.457], [9.041, 0.687, 23.906], [3.794, 0.361, 22.087], [5.55, 8.383, 23.856], [4.428, 3.435, 16.429], [0.376, 3.273, 19.758], [5.544, 4.496, 22.389], [6.333, 8.602, 17.698], [3.794, 5.125, 19.731], [7.469, 0.436, 18.584], [6.858, 6.582, 17.202], [5.536, 0.686, 23.904], [9.153, 4.229, 20.19], [4.099, 10.27, 17.812], [7.289, 1.833, 23.489], [10.392, 1.527, 19.059], [9.04, 9.746, 22.379], [9.019, 6.608, 16.871], [9.048, 5.939, 23.91], [3.799, 3.082, 21.9], [2.047, 9.666, 20.277], [3.797, 5.609, 22.097], [8.984, 8.42, 15.905], [7.255, 7.446, 15.306], [5.587, 5.349, 16.349], [7.561, 4.803, 18.046], [9.032, 3.13, 23.864], [7.287, 3.08, 21.903], [2.043, 9.751, 22.373], [9.662, 9.097, 17.733], [0.291, 5.607, 22.096], [3.681, 8.993, 19.386], [5.544, 4.458, 20.227], [9.303, 0.736, 17.513], [0.336, 6.938, 19.239], [8.065, 10.214, 15.969], [1.061, 9.307, 12.389], [9.271, 5.73, 18.718], [2.033, 4.338, 20.287], [0.289, 8.332, 21.896], [7.297, 7.087, 23.488], [5.97, 0.165, 17.078], [7.299, 8.331, 21.898], [9.942, 3.01, 13.767], [9.963, 7.117, 11.865], [3.707, 7.025, 19.103], [5.445, 0.316, 15.226], [0.264, 4.407, 18.073], [7.846, 1.665, 14.435], [0.558, 0.665, 16.433], [1.942, 6.43, 17.324], [6.661, 3.293, 12.382], [4.768, 1.627, 12.956], [1.929, 8.96, 17.888], [8.772, 2.336, 16.598], [6.518, 5.121, 14.069], [5.458, 8.829, 13.932], [9.22, 9.939, 11.661], [0.618, 3.128, 15.867], [7.069, 2.969, 19.295]]}, "structure_after_r2SCAN": {"cell_angstrom": [10.5, 10.5, 29.0], "elements": "O O O O O O Si Si Si O O O Si O Si Si Si Si O O O O O Si O O O Si O O Si O O O Si O O O Si O O Si O O O O O Si Si O Si O O O O O Si O O Si O Si O Si Si Si O O Si O O O O Hf Hf O Hf Hf O O Hf O O O Hf O O O O O O O Hf O Hf O O O O O Hf Hf O O O Hf Hf Hf O Hf O Hf O O O Hf O Hf O O O O O Hf O O O O O Hf O O Hf O Hf O O O Hf O O Hf Hf O O Sr O O O Sr O Sr O Sr O O Pr Sr O Sr Pr", "tags": "11001100000011010001100001110101101101101100000100001011100001010101011112222112122221212122212121222122211211112112121221211112221211111111221211111111111111111", "positions_angstrom": [[2.728, 9.408, 14.771], [3.865, 4.502, 17.805], [2.245, 6.961, 5.874], [9.739, 0.756, 5.087], [0.664, 1.255, 11.017], [7.436, 9.814, 9.794], [4.377, 3.445, 6.655], [8.325, 4.834, 6.436], [2.793, 5.748, 6.802], [3.972, 4.904, 6.023], [1.731, 2.239, 8.725], [9.006, 8.667, 5.415], [3.849, 9.672, 10.849], [2.755, 0.234, 10.19], [6.05, 4.673, 8.663], [7.862, 0.098, 11.182], [5.438, 9.182, 6.491], [8.047, 7.608, 6.212], [8.058, 1.578, 6.858], [0.926, 4.727, 11.901], [3.821, 8.122, 10.237], [2.16, 9.079, 7.624], [0.265, 2.458, 6.664], [9.608, 6.411, 8.446], [4.755, 3.789, 8.215], [6.984, 3.884, 9.699], [2.974, 5.321, 15.23], [0.365, 10.177, 11.187], [3.973, 8.956, 5.816], [9.146, 5.381, 13.11], [6.451, 1.424, 6.736], [7.0, 10.551, 12.529], [3.361, 4.622, 12.82], [10.213, 9.863, 7.294], [9.971, 4.11, 12.504], [9.265, 3.639, 11.125], [1.187, 9.284, 5.217], [5.449, 5.997, 9.459], [2.471, 4.448, 11.492], [9.506, 5.06, 7.548], [9.384, 6.212, 9.984], [3.407, 5.949, 13.821], [5.422, 9.258, 8.135], [1.712, 4.614, 7.274], [3.032, 2.526, 6.541], [6.487, 8.022, 6.085], [5.645, 2.652, 6.024], [3.927, 6.604, 9.599], [9.346, 2.083, 5.998], [3.34, 6.514, 8.115], [2.411, 8.58, 6.089], [6.914, 4.845, 7.282], [3.918, 9.737, 12.425], [8.411, 7.38, 7.821], [0.51, 9.357, 9.799], [7.919, 1.594, 10.591], [2.014, 1.677, 10.196], [0.404, 7.352, 8.218], [8.251, 6.157, 5.499], [1.647, 2.975, 7.296], [6.047, 0.08, 5.932], [1.749, 8.655, 13.734], [5.942, 1.275, 8.269], [7.74, 3.168, 10.93], [10.173, 9.781, 5.673], [6.064, 10.37, 9.103], [8.738, 3.546, 5.514], [5.146, 0.048, 10.398], [0.667, 8.96, 8.238], [2.965, 5.593, 10.464], [2.317, 7.152, 13.342], [2.748, 2.883, 11.041], [4.89, 6.55, 13.617], [2.459, 4.639, 22.181], [9.456, 4.633, 22.187], [0.707, 0.497, 21.89], [0.712, 7.222, 23.282], [7.734, 9.061, 19.423], [5.896, 9.65, 20.018], [7.71, 5.748, 21.902], [2.812, 0.107, 16.38], [7.71, 0.499, 21.896], [5.961, 6.079, 23.714], [0.691, 3.219, 21.698], [4.208, 1.969, 23.282], [9.529, 9.68, 20.076], [2.457, 0.829, 23.699], [5.837, 3.263, 14.622], [5.956, 3.267, 23.667], [8.115, 7.156, 19.026], [2.467, 8.522, 23.646], [4.226, 8.471, 21.694], [0.703, 1.971, 23.281], [10.788, 8.38, 14.438], [4.217, 7.224, 23.282], [3.357, 2.082, 15.945], [9.463, 8.52, 23.659], [6.006, 2.292, 17.395], [2.463, 6.082, 23.705], [2.45, 3.269, 23.648], [5.962, 9.884, 22.178], [0.748, 8.945, 19.276], [9.459, 0.824, 23.707], [4.212, 0.499, 21.888], [5.967, 8.521, 23.657], [4.823, 3.476, 16.321], [0.779, 3.403, 19.565], [5.962, 4.633, 22.19], [6.723, 8.696, 17.522], [4.218, 5.207, 19.554], [7.865, 0.544, 18.435], [7.197, 6.663, 17.026], [5.954, 0.824, 23.705], [9.551, 4.345, 19.993], [4.468, 10.38, 17.714], [7.706, 1.97, 23.289], [10.73, 1.665, 18.905], [9.458, 9.883, 22.18], [9.35, 6.716, 16.683], [9.465, 6.077, 23.711], [4.216, 3.22, 21.701], [2.446, 9.782, 20.094], [4.214, 5.746, 21.897], [9.292, 8.519, 15.748], [7.56, 7.513, 15.11], [5.918, 5.439, 16.172], [7.939, 4.885, 17.839], [9.45, 3.267, 23.665], [7.704, 3.217, 21.704], [2.46, 9.888, 22.174], [10.026, 9.194, 17.552], [0.708, 5.745, 21.896], [4.088, 9.069, 19.262], [5.97, 4.547, 20.03], [9.692, 0.832, 17.349], [0.681, 7.043, 19.063], [8.4, 10.329, 15.806], [1.237, 9.354, 12.307], [9.634, 5.822, 18.506], [2.429, 4.48, 20.091], [0.706, 8.47, 21.696], [7.714, 7.224, 23.289], [6.329, 0.246, 16.971], [7.716, 8.468, 21.699], [10.189, 2.972, 13.599], [10.298, 7.078, 11.817], [4.148, 7.108, 18.935], [5.672, 0.348, 15.15], [0.65, 4.518, 17.869], [8.095, 1.781, 14.334], [0.984, 0.767, 16.322], [2.324, 6.508, 17.208], [6.903, 3.335, 12.295], [4.963, 1.683, 12.964], [2.324, 9.028, 17.73], [9.154, 2.435, 16.452], [6.801, 5.218, 13.906], [5.71, 8.87, 13.834], [9.324, 9.971, 11.639], [0.978, 3.219, 15.676], [7.521, 3.049, 19.144]]}, "notes_on_the_results": {"known_limit": "Where our DFT code holds a lanthanide's 4f shell in the core, it uses pslibrary's PAW files with an added f projector. That projector was set by agreement with VASP, so a repeat in VASP isn't wholly independent. "}, "run_times": ["melt and quench of 2 cells with the learned potential PET-MAD, 64 runs (161 atoms): 2,069 to 5,123 s each on 4 vCPUs (AMD EPYC, Intel Xeon).", "r²SCAN relaxation in our DFT code, 127 runs (161 atoms): 134 to 1,292 s each on 16 vCPUs (AMD EPYC, Intel Xeon).", "HSE06 single point in our DFT code, 4 runs (161 atoms): 418 to 782 s each on 16 vCPUs (AMD EPYC, Intel Xeon)."]}